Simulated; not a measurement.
{"formula": "Sb2TeSe2", "space_group": "R-3m", "property": "quasiparticle band gap", "method": {"name": "G₀W₀ from r²SCAN, without phonons or spin–orbit coupling, but for the values that name the coupling", "program": "dft", "known_error": "In our tests on 16 semiconductors with heavy atoms, none an oxide, G₀W₀ from r²SCAN missed the measured band gap by 0.2 eV on average without spin–orbit coupling, and by 0.13 with it."}, "notes": ["For the gap with spin–orbit coupling, each band edge is moved as the coupling moves it in r²SCAN.", "The DFT code gives the quasiparticle levels, and our own scripts extrapolate them in plane waves and k-points and interpolate them onto a denser mesh of k-points.", "Coordinates of k are in the reciprocal axes of the conventional cell."], "caution": "Some of these results are doubtful; see the notes after them.", "structure": {"cell": {"a": 4.117, "c": 29.584}, "sites": [["Sb", "6c", 0, 0, 0.403], ["Te", "3a", 0, 0, 0], ["Se", "6c", 0, 0, 0.2131]], "relaxed_in": "r²SCAN+rVV10", "starting_structure": "a calculated one from the Materials Project"}, "values": {"band_gap_eV": 0.7, "gap_type": "direct, or nearly so", "valence_top_at": "Γ", "conduction_bottom_at": "Γ", "least_direct_gap_eV": 0.7, "numerical_error_eV": 0.06, "quasiparticle_weight_at_valence_top": 0.75, "quasiparticle_weight_at_conduction_bottom": 0.77, "gap_between_the_same_states_in_r²SCAN_eV": 0.6, "gap_between_the_same_states_with_bare_exchange_eV": 4.0, "band_gap_with_spin_orbit_eV": 0.45, "gap_type_with_spin_orbit": "direct", "least_direct_gap_with_spin_orbit_eV": 0.45}, "ground_state": {"method": "r²SCAN+rVV10", "program": "dft", "energy_above_hull_meV_per_atom": 47, "band_gap_eV": 0.51, "band_gap_with_spin_orbit_eV": 0.35, "magnetic_order": "none"}, "notes_on_the_results": {"notes": ["G₀W₀ starts from r²SCAN without rVV10, whose gap on this structure is 0.52 eV.", "Other k-points, in another valley or along a flat band, lie so near an edge in energy that whether the gap is direct is too close to tell. Taken at face value, the conduction band is about as high at a point near k = (0, 0.12, 1.23) as at Γ.", "In r²SCAN+rVV10 the conduction-band bottom is at a point near k = (0, 0.12, 1.23), where G₀W₀'s band is too near its own bottom to tell which is lower.", "In r²SCAN, G₀W₀'s two edge states lie 0.08 eV farther apart than r²SCAN's own band edges.", "On 100 k-points, with the screening and the empty bands cut off at 100 eV, G₀W₀'s gap is an unconverged 0.61 eV. Extrapolating the mesh, from 50 and 100 points, changes that by −0.03 eV. Extrapolating the basis, by runs with harder PAW files and cutoffs of up to 260 eV on a coarser mesh, and by a remainder that is fitted to higher cutoffs in small cells, changes it by +0.13 eV. The numerical error is about ±0.06 eV, mostly from the basis.", "With the coupling, r²SCAN's least direct gap is 0.34 eV. Its bands are taken not to be inverted, since the states on the gap's two sides don't exchange their weights on the elements.", "The remaining notes are on the crystal's structure and ground state.", "Another structure of this formula, one from the Materials Project in space group R3m, lies 38 meV per atom below the crystal."]}, "run_times": {"this_property": ["G₀W₀@r²SCAN quasiparticle energies with their ground state, 5 runs (5 atoms): from 9 s (4 k-points, 368 bands, 100 eV screening cutoff) to 28 s (4 k-points, 1,423 bands, 260 eV screening cutoff) on 4 vCPUs (AMD EPYC), summing to 78 s.", "G₀W₀@r²SCAN quasiparticle energies with their ground state (5 atoms, 100 k-points, 368 bands, 100 eV screening cutoff): 12 s on 16 vCPUs (AMD EPYC).", "r²SCAN+rVV10 single point with band energies, 2 runs (5 atoms, 200 k-points): 5 s (bands at 1 k-point) and 7 s (bands at 16 k-points) on 4 vCPUs (AMD EPYC).", "r²SCAN single point, 2 runs (5 atoms): 4 s (100 k-points) and 5 s (338 k-points) on 4 vCPUs (AMD EPYC).", "r²SCAN single point with band energies, 5 runs (5 atoms): from 6 s (200 k-points, bands at 24 k-points) to 10 s (200 k-points, bands at 104 k-points) on 4 vCPUs (AMD EPYC), summing to 35 s.", "r²SCAN+SOC single point with band energies (5 atoms, 121 k-points, with a search for the band edges over many further k-points): 14 s on 16 vCPUs (AMD EPYC).", "r²SCAN+SOC single point with band energies (5 atoms, 121 k-points, bands at 8 k-points): 11 s on 4 vCPUs (AMD EPYC).", "Together these used 17 vCPU-minutes."]}}